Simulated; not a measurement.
{"fragment": "Ir(cyclo[C(CHCH3)CHCHCHCH])", "formula": "IrC7H8", "face": "IrSi(011)", "about": "Part of a network of reactions for the thermal atomic layer deposition of IrSi on itself. The slab was cut from the crystal at rev-vdW-DF2's lattice (a = 5.556, b = 3.295, c = 6.265 Å), and is 7.4 Å thick, with its lowest 50% of atoms held and Si outermost. In rev-vdW-DF2 it had the lowest surface energy, by only 1 to 3%, of 38 endings of 9 low-index faces that aren't polar, each in its smallest cell, at chemical potentials midway between those of the film's equilibria with its two neighbouring solids. In rev-vdW-DF2's tests of this slab with Cl, CO and an adatom, a finer k-mesh than the energies' moved an energy of adsorption by up to 0.03 eV (1.6%), and more held layers by 0.07 eV (4.1%), where the percentages are of those energies' mean size.", "method": "Plane-wave PAW DFT. rev-vdW-DF2 made the structures and vibrations, from starts that learned potentials proposed, and r²SCAN+rVV10, optB88-vdW and RPBE are single points on those structures. optB88-vdW is close kin to rev-vdW-DF2, so their agreement shows little, and RPBE has no dispersion, so it binds large fragments too weakly. A star marks what is adsorbed. Each fragment is alone in its cell on a clean face, where a film that grows is crowded and rough. Energies are electronic, with no zero-point energy unless they say so. The slab is Ir48Si48, with its lowest 48 atoms held, in a cell of 1.57 nm² by 25 Å, with a dipole correction. Its k-mesh is 2×2 shifted for structures and 2×2 shifted for energies, which are extrapolated from a Gaussian smearing of 0.2 eV. Each energy had a search for lower electronic states. rev-vdW-DF2's also tested for a magnet, and the other methods have spin only where it found one. Free molecules and solids were relaxed in rev-vdW-DF2 too, in cells and meshes of their own, and each method has one cutoff for them and the slab. Atoms count as bonded within 1.22 times the sum of their covalent radii plus 0.1 Å, and hollows of different stacking aren't told apart. Wavenumbers are with the slab held still, so by the reduced mass the stretch of a bond to one of its atoms is too low, by up to about half where that atom is much the lighter.", "search": "The learned potential PET-MAD relaxed 112 starts, which were made by docking it at random sites. It then tried 96 changes to the lowest. Another learned potential relaxed 144 more starts. DFT relaxed 3 of the proposed structures.", "known_errors": ["Against 9 binding energies of H, O and small molecules on Ru, Rh and Ir, derived from measurements, the mean absolute error was 0.33 eV (29% of the mean size) in rev-vdW-DF2, 0.49 (43%) in r²SCAN+rVV10, 0.33 (29%) in optB88-vdW and 0.29 (25%) in RPBE. In rev-vdW-DF2, all of them were too strong. RPBE's error is mostly that of NH₃ and two alkanes, which it binds too weakly or not at all. In rev-vdW-DF2, 7 differences between them of over 0.2 eV (0.61 on average) were 25% off, and 100% had the right sign. So rev-vdW-DF2 missed our pass mark (0.2 eV and 25%, with differences under 50% off and 85% right in sign). Trends between faces are barely tested. No measured case had a halogen, a precursor or a large ligand, or was on Mo or a compound.", "In all 26 whole reactions that were checked against tabulated enthalpies (of metal halides, carbonyls and RuO₄), all four methods put the way from the gaseous precursor to the film too far uphill, by a mean 1.6 to 1.9 eV a molecule (47% to 57% of the mean size). Their spread doesn't show this error, and how it's shared among the steps is unknown.", "A random 75 early fragments were searched again, about three times as hard and from another seed. In rev-vdW-DF2 that found a state over 0.1 eV lower (3% of a mean formation energy) in 6 of them, by at most 0.8 eV. The larger ones among them had had about 50 to 65 starts on PET-MAD, where later ones have 112."], "first_starts_that_became_something_else_on_PET-MAD": {"IrH(cyclo[C(CHCH3)CCHCHCH])*": 1}, "formation_energy_eV": {"reaction": "Ir(solid) + 7 CH4(g) → Ir(cyclo[C(CHCH3)CHCHCHCH])* + 10 H2(g)", "rev-vdW-DF2": 5.7, "r²SCAN+rVV10": 6.31, "optB88-vdW": 5.74, "RPBE": 7.65, "range": "1.95 eV, 31% of their mean size (0.61 eV without RPBE)", "signs": "agree"}, "in_rev-vdW-DF2": {"bonded": "Ir to 4 Ir and 2 Si; C to 1 Si", "bonds_to_the_slab_Å": {"Ir1–Si(s)": [2.35, 2.62], "Ir1–Ir(s)": [2.79, 2.79, 2.89, 2.94], "C6–Si(s)": [1.96]}, "own_bonds_Å": {"C2–C6": 1.53, "Ir1–C8": 2.38, "C6–C8": 1.5, "Ir1–C9": 2.26, "C8–C9": 1.45, "Ir1–C11": 2.19, "C9–C11": 1.44, "Ir1–C13": 2.19, "C11–C13": 1.44, "Ir1–C15": 2.26, "C8–C15": 1.44, "C13–C15": 1.44}, "bader_charge_e": -0.74, "bader_charges_e": {"Ir1": -0.2, "C2": 0.03, "C6": -0.52, "C8": -0.05, "C9": -0.09, "C11": -0.08, "C13": -0.09, "C15": -0.09}, "work_function_eV": {"clean": 4.95, "with_it": 4.17}, "d_band_centre_of_the_bonded_atoms_when_clean_eV": -2.11, "largest_move_of_a_slab_atom_Å": 0.26, "poses_and_their_eV_above_it_on_the_structures_mesh": [["Ir to 4 Ir and 2 Si; C to 1 Si", 0.0], ["Ir to 4 Ir and 2 Si; C to 1 Si (×2)", 0.41], ["Ir to 3 Ir and 2 Si; C to 1 Si", 0.51]], "structure_Å": "Ir1 0.00 0.00 0.99; C2 4.05 -1.16 2.89; H3 4.92 -1.79 2.68; H4 4.29 -0.15 2.52; H5 3.92 -1.10 3.99; C6 2.80 -1.72 2.21; H7 2.64 -2.77 2.53; C8 1.56 -0.94 2.51; C9 1.44 0.49 2.65; H10 2.26 1.20 2.56; C11 0.09 0.82 3.01; H12 -0.27 1.82 3.26; C13 -0.67 -0.40 3.04; H14 -1.72 -0.51 3.30; C15 0.23 -1.47 2.69; H16 -0.04 -2.52 2.61; Si(s) 0.01 -0.02 -1.63; Ir(s) 0.71 -2.19 -0.75; Ir(s) 0.18 2.30 -0.85; Ir(s) 2.25 0.38 -0.62; Ir(s) -1.90 -1.22 -0.65; Si(s) -1.82 1.21 0.11; Si(s) 2.98 -1.82 0.26"}, "run_times": ["a search for a fragment's poses with the learned potential PET-MAD (112 atoms): 1,332 s on 16 vCPUs (Intel Xeon).", "relaxations with a learned potential, and not DFT (112 atoms): 27 s on one shared H100.", "rev-vdW-DF2 relaxation of a slab, 4 runs (96 to 112 atoms): 55 to 617 s each on 16 vCPUs (AMD EPYC, Intel Xeon).", "rev-vdW-DF2 single point on a slab, with a search for lower electronic states, 3 runs (96 to 112 atoms): 29 to 842 s each on 16 vCPUs (AMD EPYC, Intel Xeon).", "r²SCAN+rVV10 single point on a slab, with a search for lower electronic states, 2 runs (96 to 112 atoms): 116 to 183 s each on 16 vCPUs (AMD EPYC).", "optB88-vdW single point on a slab, with a search for lower electronic states, 2 runs (96 to 112 atoms): 31 to 46 s each on 16 vCPUs (AMD EPYC).", "RPBE single point on a slab, with a search for lower electronic states, 2 runs (96 to 112 atoms): 21 to 62 s each on 16 vCPUs (AMD EPYC, Intel Xeon).", "rev-vdW-DF2 force constants of an adsorbate by finite differences in the DFT code, 3 runs (112 atoms): 894 to 2,334 s each on 16 vCPUs (AMD EPYC, Intel Xeon)."]}